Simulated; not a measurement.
{"property": "XPS core-level shifts at a defect", "host": "cubic BN", "formula": "BN", "space_group": "F-43m", "defect": "Be on a site of B next to Be on a site of B", "symbol": "Be_B–Be_B(0)", "charge": 0, "method": "Every value is calculated by DFT, and not measured, in the plane-wave PAW program VASP 6.6.1. The cell has 216 sites, on a lattice from r²SCAN in our DFT code, with one mean-value k-point, a cutoff of 410 eV and the PAW files B_GW, Be_GW and N. The start is the lowest state of this charge in an earlier search of many sites, shapes and spins, in r²SCAN and HSE06. Its relaxation is in the meta-GGA r²SCAN, as a closed shell. That state's bonds, charges and core levels are used to choose at most three atoms, within 5.5 Å of the defect. On that structure, r²SCAN, the screened hybrid HSE06 and the GGA PBEsol give each one's binding energy as the difference of two total energies (ΔSCF), without and with a whole core hole. Its electron leaves the cell, the valence electrons relax, and the atoms and the other core electrons are held. The hole has no spin, and there is no spin–orbit coupling. Such an energy holds a constant of the PAW file, so only its shift is given, from a reference in the same supercell. Our own code aligns each cell with the perfect one by its far atoms' core levels, and takes out the potential of a charged defect's images, as Kumagai and Oba's point charges (Phys. Rev. B 89, 195205) in the crystal's calculated static permittivity. Bader charges are from critic2, with the smooth valence density summed in the whole density's basins, so they can differ from all-electron ones. The warm-ups start from neutral atoms' density, which in a charged cell draws a harmless warning from VASP's mixer (BRMIX).", "definitions": "A positive shift is to a higher binding energy. It's that between two peaks of one sample, with one Fermi level, in the limit of few defects. A defect that moves the Fermi level also moves all the peaks together, which isn't counted. A charged defect's own potential is counted, with no screening by free carriers or by a nearby defect of the other sign. The initial-state part is from the Kohn–Sham core level in the ground state, and the screening part is the rest, which is negative where the electrons screen the hole better than at the reference. The final state is the one that an SCF with a closed shell reached, and there are no satellites, widths or intensities. Few atoms lie beside a dilute defect, so a shift doesn't show that its peak could be seen. A small v is a vacancy.", "lab_check": "This method missed its lab check, whose mark was a mean miss of 25%. On 36 shifts of a host's atom with one or two known bonds changed, r²SCAN's mean miss was 0.63 eV, or 56% of the measured shifts' mean size (59% in HSE06 and 52% in PBEsol). Of the 34 that were measured at 0.3 eV or more, it gave 33 the right sign and 1 almost no shift, but it gave the smaller shift of Si–H in silicon the wrong sign. All are lines of O, C, Si, Ge or As, so no metal's line was checked, and none was measured at a lone defect in a bulk crystal. They are of the same bond at a surface, at an interface or in a film, where its strain, screening and charge differ. Our shift was too large in 13 of the 14 where our defect was charged (mostly O–H), and too small in 15 of the 22 where it was neutral. On 6 shifts between two forms of a guest, mostly in heavily doped or implanted samples, r²SCAN's mean miss was 2.55 eV (89%), with every sign right. Most of that miss is from two shifts in SiO₂ between forms of opposite charge, which it made about 2.5 times too large.", "known_error": "In our tests in r²SCAN, a cell about twice as large moved 35 shifts at 16 charged defects by a mean 0.02 eV (1.5% of their mean size) and at most 0.08, and 12 shifts at 6 neutral ones by a mean 0.04 eV (6%) and at most 0.15, at a deep defect in silicon. A cutoff of 600 eV with harder PAW files for the light elements moved 20 shifts by a mean 0.01 eV (0.7%). Like atoms' core levels in the perfect cells differ by up to 0.04 eV, and mostly by under 0.01, so a shift of under 0.1 eV means little. Searching 61 defects again, with three times the random moves, found a lower state at 7 of their 183 stable charges (4%).", "notes": ["In the search for starts, another spin was too close to this closed shell to tell which is lower.", "In r²SCAN a triplet of Be_B–Be_B(0) lies 0.06 eV above the closed shell, at its structure, so the closed shell may not be the ground state.", "For Be 1s, r²SCAN's initial-state shifts are rough, and so are its screening parts. The whole shifts aren't affected."], "lines": [{"line": "Be 1s", "atom": "Be1", "which": "the defect's own Be", "neighbours_in_r²SCAN": "4 N at 1.62 to 1.71 Å", "Bader_charge_in_r²SCAN_e": 1.66, "against": "the line of Be_B(-1) in the same crystal", "no_value": {"r²SCAN": "With the core hole, holes spilt into the valence band."}}, {"line": "N 1s", "atom": "N7", "which": "the N whose bonds the defect changes most, or one of several such, which is on or near a site of its own, 1.7 Å from the nearest part of the defect", "neighbours_in_r²SCAN": "2 B at 1.48 Å and 2 Be at 1.65 to 1.67 Å", "Bader_charge_in_r²SCAN_e": -2.08, "against": "the line of N in the perfect crystal", "no_value": {"r²SCAN": "With the core hole, holes spilt into the valence band."}}, {"line": "N 1s", "atom": "N5", "which": "of the N at and around the defect, the one with the largest initial-state shift, which is on or near a site of its own, 1.6 Å from the nearest part of the defect", "neighbours_in_r²SCAN": "3 B at 1.52 to 1.54 Å and 1 Be at 1.62 Å", "Bader_charge_in_r²SCAN_e": -2.23, "against": "the line of N in the perfect crystal", "note": "With the hole the lowest empty level lies only 0.13 eV in r²SCAN and 0.11 eV in PBEsol above the highest filled one, at this k-point, and the far atoms feel only part of the charge that they do of a hole in the perfect crystal (71% in HSE06 and 73% in PBEsol). So some charge may have fallen towards that hole, or another final state may lie close by, and this shift is less sure.", "shift_eV": {"r²SCAN": -1.2, "HSE06": -1.18, "PBEsol": -1.19}, "agreement_between_methods": "The three methods agree on the sign. They span 0.02 eV, or 2% of their mean size.", "parts_in_r²SCAN_eV": {"initial_state": -1.21, "screening": 0.01}, "alignment_and_images_included_in_r²SCAN_eV": -0.12, "reference_sites_in_r²SCAN": [{"neighbours": "4 B at 1.56 Å", "Bader_charge_e": -2.19}]}], "structure_in_r²SCAN": {"shape": "One Be lies on a 4-fold site of B, with 4 N at 1.62 to 1.71 Å. One Be lies on a 4-fold site of B, with 4 N at 1.62 to 1.70 Å. Those two atoms are 2.49 Å apart.", "largest_force_eV_per_Å": 0.03, "triplet_above_the_closed_shell_at_this_structure_and_k_point_eV": 0.06, "nearest_and_most_shifted_atoms": {"columns": "atom, x, y and z (Å from the defect's middle), Bader charge (e), and initial-state shift (eV; B 1s, Be 1s and N 1s) from its own site in the perfect crystal, or for one of the defect's own atoms from its reference", "rows": ["Be1 -0.881 0.881 0.001 +1.66 +0.95", "Be2 0.881 -0.881 -0.001 +1.66 +0.96", "N3 0.050 1.858 0.902 -2.23 -1.19", "N4 1.847 0.061 0.901 -2.23 -1.20", "N5 -0.060 -1.848 0.902 -2.23 -1.21", "N6 -1.858 -0.050 0.902 -2.23 -1.21", "N7 -0.008 0.008 -1.100 -2.08 -1.00", "N8 1.842 -1.843 -1.023 -2.13 -0.49", "N9 -1.854 1.853 -1.024 -2.12 -0.41", "B10 -0.926 -0.919 1.772 +2.20 -0.52", "B11 0.920 0.927 1.774 +2.20 -0.51", "B12 2.699 -0.874 1.763 +2.20 -0.27", "B13 0.874 -2.700 1.763 +2.20 -0.28", "B14 -2.708 0.882 1.763 +2.20 -0.29", "B15 -0.881 2.708 1.765 +2.20 -0.28", "B16 -0.909 -2.701 -0.030 +2.20 -0.35"]}, "references": {"Be_B(-1)": "One Be lies on a 4-fold site of B, with 4 N at 1.65 Å."}, "primitive_cell_Å": ["1.8049 -1.8049 0.0000", "-1.8049 0.0000 -1.8049", "1.8049 1.8049 0.0000"], "supercell_matrix": [[-3, 0, 3], [-3, 0, -3], [-3, -6, -3]], "nearest_image_Å": 10.8}, "run_times": ["r²SCAN relaxation in VASP, with core levels and a triplet's single point, 2 runs (216 atoms): 254 to 532 s each on 16 vCPUs (AMD EPYC, Intel Xeon).", "r²SCAN relaxation of the perfect cell in VASP, with core levels (216 atoms): 154 s on 16 vCPUs (AMD EPYC).", "r²SCAN single point in VASP, and its Bader charges in critic2, 3 runs (216 atoms): 150 to 207 s each on 16 vCPUs (AMD EPYC, Intel Xeon).", "r²SCAN single points without a core hole and with each, in VASP, from a semilocal warm-up, 3 runs (216 atoms): 347 to 410 s each on 16 vCPUs (AMD EPYC, Intel Xeon).", "HSE06 single point without a core hole, in VASP, from a semilocal warm-up, 2 runs (216 atoms): 555 to 569 s each on 16 vCPUs (Intel Xeon).", "HSE06 single point with a core hole, in VASP, from a semilocal warm-up, 2 runs (216 atoms): 319 to 619 s each on 16 vCPUs (AMD EPYC, Intel Xeon).", "PBEsol single points without a core hole and with each, in VASP, from a semilocal warm-up, 2 runs (216 atoms): 101 to 196 s each on 16 vCPUs (AMD EPYC, Intel Xeon).", "PBEsol single point without a core hole, in VASP, from a semilocal warm-up (216 atoms): 150 s on 16 vCPUs (AMD EPYC)."]}